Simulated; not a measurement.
{"formula": "Sc6AuAl3", "space_group": "P2_1/m", "property": "orbital make-up of the electronic states", "method": {"name": "r²SCAN, with Löwdin's projections of the states", "program": "our DFT code", "known_error": "In our tests on 61 crystals, our DFT code and VASP agreed within 0.05 eV on a centre and 1 point on a share nine times in ten, but another choice of orbitals often changes a share by 10 to 60% of itself, and typically moves a centre by 0.1 eV, or by 0.3 for an early metal's d and 0.7 for a metal's p."}, "notes": ["Our DFT code projects the states on free atoms' orbitals, made orthogonal by Löwdin's method, and our own script averages over energy, so counts and shares are approximate.", "A shell's centre is the mean energy of the middle 80% of its filled states, over all its element's atoms, and its marks are the means around their 10% and 90% points. Its count includes its share of the bonds, so a formally empty shell has one too.", "Energies are from the Fermi level, and states are counted down to −12 eV, or −17 for Sc 3d and Al 3p. A shell may have gaps between its marks, so its centre is a mean and needn't be a level. Weight in a distant band can pull a mark far out, and the centre too.", "Densities of states are of both spins, and are converged to about 5%, except beside narrow peaks and in dips. Those at the Fermi level are averaged over about 0.1 eV, so beside a steep edge they take in its tail.", "The rest of the states lies in shells that aren't named, such as most elements' outer s, or in no orbital, as between the atoms. Most metals' empty p shells aren't projected on, so their neighbours' counts and shares take in part of that weight.", "The d shell of Sc is wide enough to take in part of the neighbours' states, so its weight in the filled states and at the Fermi level can be too high.", "These states are calculated without spin–orbit coupling, which would split Au 5d."], "caution": "The crystal's structure or ground state is in some doubt; see the notes after the results.", "values": {"filled_shells": {"Sc 3d": {"electrons_per_atom": 1.9, "centre_eV": -1.47, "lower_mark_eV": -4.6, "upper_mark_eV": -0.2}, "Au 5d": {"electrons_per_atom": 9.5, "centre_eV": -5.24, "lower_mark_eV": -5.5, "upper_mark_eV": -4.6}, "Al 3p": {"electrons_per_atom": 2.6, "centre_eV": -2.2, "lower_mark_eV": -5.1, "upper_mark_eV": -0.7}}, "states_at_the_fermi_level_per_eV_per_atom": 0.65, "mean_states_per_eV_per_atom_in_ranges_from_the_fermi_level": {"−1.5 to 0 eV": 0.73, "−0.3 to 0 eV": 0.8, "0 to 0.3 eV": 0.72, "0 to 1.5 eV": 0.95}, "shares_at_the_fermi_level_percent": {"Sc 3d": 76, "Al 3p": 11, "Au 5d": 1, "the rest": 11}, "states_at_the_fermi_level_per_eV_per_atom_of_its_element": {"Sc 3d": 0.83, "Au 5d": 0.08, "Al 3p": 0.24}}, "structure": {"cell": {"a": 8.33, "b": 4.831, "c": 10.767, "beta": 108.36}, "sites": [["Sc", "2e", 0.0352, 0.25, 0.4184], ["Sc", "2e", 0.2673, 0.25, 0.002], ["Sc", "2e", 0.3565, 0.25, 0.3264], ["Sc", "2e", 0.3954, 0.25, 0.6149], ["Sc", "2e", 0.6605, 0.25, 0.1993], ["Sc", "2e", 0.843, 0.25, 0.842], ["Au", "2e", 0.5328, 0.25, 0.8735], ["Al", "2e", 0.1116, 0.25, 0.7173], ["Al", "2e", 0.7321, 0.25, 0.5365], ["Al", "2e", 0.9737, 0.25, 0.1294]], "relaxed_in": "r²SCAN", "starting_structure": "a calculated one from the Alexandria database"}, "ground_state": {"method": "r²SCAN", "program": "our DFT code", "energy_above_hull_meV_per_atom": 61, "magnetic_order": "ferromagnetic", "kind_of_order_is_decided_in_this_method": false}, "notes_on_the_results": {"notes": ["Within 1.5 eV of the Fermi level the density of states, per eV and atom and averaged over about 0.1 eV, is highest (1.39) at the upper end of that range. Within 1.5 eV of the Fermi level it is lowest (0.50) at −0.75 eV.", "The remaining notes are on the crystal's structure and ground state.", "The magnetic order is undecided, since the lowest states are too close to rank with confidence. DFT often gives a metal weak moments that the real one lacks, so this one's may not be real."]}, "run_times": {"this_property": ["Our DFT code, r²SCAN single point with density of states (20 atoms, 160 k-points, 882-point k-mesh for the density of states, spin-polarised): 12 min on 16 vCPUs (Intel Xeon)."]}}